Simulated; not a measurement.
{"formula": "Ag4GaAl7", "space_group": "P-3m1", "property": "Bader charges", "method": {"name": "r²SCAN, with Bader's analysis of the density", "program": "our DFT code", "known_error": "In our tests on over 100 crystals, our DFT code's and VASP's mean charges of an element differed by 0.01 e in the median, and by about 0.3 e at most, in perchlorates, where our DFT code's match a calculation with all the electrons."}, "notes": ["Sites are numbered by element in the order of the structure's list, and are given only where an element's atoms differ by 0.05 e or more.", "A Bader charge is not an oxidation state: in a salt it's usually smaller, and in an alloy it also counts how the atoms share the space.", "Our own script averages the atoms' charges, and gives any maximum of the density on a bond between two like atoms of a non-metal or metalloid to those atoms.", "Electrons between the atoms, as in an electride, count as an atom's unless the density has a maximum there."], "structure": {"cell": {"a": 2.947, "c": 26.215}, "sites": [["Ag", "2d", "1/3", "2/3", 0.1654], ["Ag", "2d", "1/3", "2/3", 0.4161], ["Ga", "1a", 0, 0, 0], ["Al", "1b", 0, 0, 0.5], ["Al", "2c", 0, 0, 0.2488], ["Al", "2d", "1/3", "2/3", 0.6673], ["Al", "2d", "1/3", "2/3", 0.918]], "relaxed_in": "r²SCAN", "starting_structure": "a calculated one from the Alexandria database"}, "values": {"mean_charges_e": {"Ag": -0.79, "Ga": -0.79, "Al": 0.57}, "charges_of_unlike_sites_e": {"Al1": 0.78, "Al2": 0.42, "Al3": 0.4, "Al4": 0.77}, "mean_basin_volumes_Å3": {"Ag": 20.2, "Ga": 19.7, "Al": 13.8}}, "ground_state": {"method": "r²SCAN", "program": "our DFT code", "energy_above_hull_meV_per_atom": 25, "magnetic_order": "none"}, "run_times": {"this_property": ["Our DFT code, r²SCAN single point with Bader charges (12 atoms, 576 k-points): 36 s on 4 vCPUs (AMD EPYC)."]}}